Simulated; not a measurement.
{"material": "amorphous SiO₂/largely crystalline HfO₂ with an oxide layer of 75% Ge and 25% Pr", "family": "dipole layers between amorphous silica and largely crystalline hafnia", "design": {"dopant": "Ge", "codopant": "Pr", "share": 25}, "added_cations_1e14_per_cm2": {"Ge": 5.44, "Pr": 1.81}, "method": "Learned potentials made this structure. NEP89 quenched the two films, and PET-MAD relaxed them, and then, with every mass set to 25 u, melted the middle of the stack at 5000 K, held it at 3200 K for 4.5 ps, cooled it to 1400 K in 9 ps and then to 100 K, and relaxed it. r²SCAN in our DFT code at 500 eV (PAW, Γ point, dipole correction) then relaxed it for up to 12 steps, towards 0.12 eV/Å. Atoms tagged 0 stayed where the potentials put them, and those tagged 2 moved as one body. The undoped stacks' and crystalline oxides' values were calculated beforehand in our DFT code, with the same PAW files. A threshold shift is the vacuum step of a blank, which is the same stack with a layer of HfO₂, less this stack's. The learned potential is poor for open 4f shells, so it melted La in place of Pr, and only the DFT relaxation tells the two apart. There Pr is trivalent, with its 4f electrons held in the core, so their levels are left out of the gap.", "check_against_measurements": "This method missed its check: for six elements, differences between mean shifts were 0.32 V off, where 0.25 was allowed and predicting no change gives 0.44. That supports a large change's direction, and not its size. The other quantities are unchecked. No measured shift was compared for Ge. No measured shift was compared for Pr.", "limits": "There is no silicon channel, gate metal or fixed charge, and the layer was put at the interface by hand. The potentials have no explicit long-range electrostatics. PET-MAD's energies favour large dipoles more than r²SCAN's do, so it probably exaggerates differences between layers. The slab's free faces can set its gap. The melt's height is fixed by an assumed volume for each oxide, which the added thickness mostly repeats.", "note": "This is one small glass. Its step scatters from glass to glass by 0.6 to 1.2 V, depending on the layer, so only the mean of many is a prediction. A state's shares are as our DFT code divides it among the atoms, and another division would give other shares.", "caution": "Some of these results are doubtful; see the notes after them.", "zero_of_the_shifts": "The blank only adds HfO₂ to HfO₂, which should shift nothing, yet its vacuum step lies 0.26 ± 0.05 V from that of the stack with no layer, for an unknown cause. So the zero of these shifts is unsure by about that much, and those from the blank were mostly more negative than the measured ones. This layer's mean shift is negative from the blank and positive from the stack with no layer, so the calculation doesn't show which way it moves a threshold.", "threshold_shift_of_all_cells_V": {"mean": -0.194, "standard_error": 0.071, "cells": 126, "mean_from_the_stack_with_no_layer": 0.079}, "r2SCAN": {"vacuum_step_hafnia_less_silica_eV": -1.399, "slab_gap_eV": 4.428, "highest_filled_state_shares": {"O": 0.96, "Si": 0.0, "Hf": 0.04, "Ge": 0.0, "Pr": 0.0}, "lowest_empty_state_shares": {"O": 0.4, "Si": 0.0, "Hf": 0.59, "Ge": 0.0, "Pr": 0.0}, "threshold_shift_V": -0.291, "largest_force_left_eV_per_angstrom": 0.069, "dopants": {"Ge": {"effective_coordination_number": 3.96, "oxygen_bond_angstrom": 1.745, "share_of_its_oxygens_on_Si": 0.32, "share_of_its_oxygens_on_Hf": 0.59}, "Pr": {"effective_coordination_number": 5.49, "oxygen_bond_angstrom": 2.389, "share_of_its_oxygens_on_Si": 0.38, "share_of_its_oxygens_on_Hf": 0.54}}, "Si_O_Si_bridges": 43, "oxygens_on_one_Si": 10, "O_O_bonds": 0}, "structure_from_the_learned_potentials": {"cell_angstrom": [10.5, 10.5, 29.0], "elements": "O O O O O O O O O Si O O Si Si O Si Si Si O O O O O O O Si O O O O O Si O O O O O O O O O O Si Si Si O Si O O O Si O O O Si Si O O Si Si Si O Si O Si Si O O Si O Si Si O Hf O O O O O O O Hf Hf O O O Hf Hf O Hf O O O Hf Hf O Hf O O O Hf O O O O O O Hf O O O O Hf O O Hf O Hf Hf O O O O Hf O Hf O O O O O Hf O Hf Hf O Hf Hf O Hf O Hf O O O Ge O O O O O Pr Pr O O Ge Ge O O O O O Ge O Ge Ge O", "tags": "10010001001010111010110111011000110111100011001000000010111011111011000022212112122111212112221111111212121121222111112212211211122222122122212211111111111111111111111", "positions_angstrom": [[2.06, 2.456, 10.17], [7.977, 2.748, 6.788], [0.426, 9.484, 7.37], [1.982, 10.386, 10.129], [2.584, 2.646, 5.66], [4.185, 0.449, 6.121], [9.515, 9.741, 5.183], [1.673, 5.482, 9.809], [2.039, 4.202, 7.687], [7.746, 1.691, 7.983], [8.475, 8.761, 11.993], [6.371, 1.012, 7.526], [2.63, 1.217, 9.38], [0.568, 9.525, 5.744], [0.353, 5.864, 11.829], [5.273, 5.03, 9.605], [1.755, 6.312, 11.176], [9.56, 9.828, 8.158], [6.445, 10.432, 10.258], [1.297, 8.131, 5.246], [8.634, 6.049, 10.091], [4.241, 0.927, 9.437], [8.597, 4.931, 5.546], [6.644, 2.266, 20.161], [7.49, 2.24, 9.471], [4.02, 2.832, 14.613], [0.085, 3.268, 6.158], [9.181, 3.864, 11.503], [5.462, 6.224, 10.739], [8.351, 9.051, 7.402], [9.152, 0.88, 7.988], [5.559, 10.349, 6.779], [4.062, 2.546, 12.976], [8.532, 6.156, 12.766], [2.138, 6.81, 7.422], [0.123, 10.277, 12.207], [9.661, 9.496, 9.743], [6.369, 2.18, 11.87], [1.772, 7.862, 10.716], [9.245, 4.48, 8.13], [2.243, 1.184, 7.813], [7.773, 6.522, 7.497], [9.275, 5.44, 11.49], [2.65, 9.186, 10.976], [9.147, 3.828, 6.622], [1.614, 5.299, 5.364], [5.15, 3.25, 11.994], [8.038, 7.598, 5.161], [1.598, 0.23, 5.411], [6.657, 4.666, 8.757], [1.607, 3.85, 6.168], [4.051, 5.562, 8.68], [10.165, 6.702, 6.526], [6.602, 9.758, 5.64], [7.143, 1.332, 10.753], [1.216, 6.734, 6.087], [3.272, 1.53, 15.285], [5.399, 4.671, 12.765], [5.046, 10.015, 9.516], [2.69, 1.112, 6.243], [4.755, 6.068, 12.212], [2.766, 10.183, 17.717], [9.322, 9.898, 11.27], [4.195, 9.028, 10.502], [1.038, 9.434, 13.313], [8.066, 5.465, 8.678], [4.809, 3.701, 10.457], [8.608, 0.865, 11.327], [8.619, 6.443, 6.125], [5.19, 9.317, 8.011], [2.451, 5.576, 8.435], [8.099, 9.102, 5.79], [5.558, 3.934, 22.022], [4.088, 7.435, 23.409], [2.792, 2.188, 23.784], [4.089, 5.629, 19.952], [5.235, 9.184, 23.835], [2.992, 4.061, 14.86], [8.813, 0.285, 17.938], [8.087, 3.936, 21.832], [5.46, 3.135, 15.262], [6.674, 5.684, 22.313], [1.424, 2.188, 22.309], [8.81, 3.323, 17.757], [6.796, 5.652, 20.186], [1.522, 5.752, 20.118], [1.425, 9.186, 22.307], [0.289, 5.872, 18.129], [10.486, 2.184, 23.836], [2.598, 0.497, 19.607], [6.955, 7.147, 18.183], [2.793, 9.189, 23.782], [2.791, 5.69, 23.783], [4.088, 0.434, 23.412], [7.988, 3.909, 19.593], [4.765, 0.032, 19.278], [2.728, 4.047, 19.614], [3.922, 2.441, 19.132], [1.079, 3.927, 18.414], [0.85, 5.346, 16.287], [4.621, 9.427, 17.399], [2.838, 7.436, 21.825], [1.557, 7.415, 18.13], [5.233, 5.684, 23.835], [4.288, 9.016, 15.498], [8.042, 5.687, 23.788], [9.254, 2.172, 19.986], [7.164, 3.39, 16.289], [0.308, 3.937, 22.023], [5.599, 6.599, 16.145], [0.309, 7.437, 22.022], [10.486, 9.186, 23.835], [9.339, 7.436, 23.415], [7.948, 1.595, 15.61], [1.669, 2.269, 20.2], [5.376, 5.869, 18.417], [6.651, 9.446, 16.797], [10.469, 2.278, 18.351], [4.087, 3.934, 23.413], [8.088, 0.436, 21.83], [0.546, 0.393, 19.06], [8.044, 2.188, 23.79], [8.089, 7.435, 21.83], [7.699, 6.977, 16.272], [9.271, 5.528, 19.496], [6.675, 2.186, 22.315], [2.088, 9.158, 20.249], [9.411, 7.249, 17.399], [4.345, 7.782, 18.45], [2.838, 0.436, 21.826], [5.56, 0.436, 22.023], [9.34, 0.435, 23.413], [0.309, 0.436, 22.019], [1.423, 5.688, 22.309], [2.802, 7.337, 19.719], [5.234, 2.185, 23.839], [6.676, 9.186, 22.312], [9.01, 0.011, 19.981], [5.562, 7.435, 22.022], [9.338, 3.935, 23.416], [8.044, 9.188, 23.788], [8.241, 7.405, 19.697], [2.835, 3.936, 21.828], [10.485, 5.686, 23.837], [7.332, 9.251, 20.169], [7.481, 0.452, 16.807], [0.686, 1.463, 16.624], [7.921, 5.123, 15.746], [1.146, 10.127, 14.778], [0.255, 8.034, 13.526], [9.797, 8.698, 19.669], [0.481, 9.335, 17.306], [0.37, 2.41, 11.66], [3.113, 5.982, 12.011], [6.174, 1.54, 17.476], [1.525, 1.383, 15.108], [4.502, 7.38, 14.986], [0.904, 2.239, 13.775], [3.465, 5.014, 17.61], [6.415, 4.159, 18.08], [5.065, 7.215, 13.317], [2.91, 6.739, 15.248], [2.561, 5.232, 16.066], [8.261, 8.16, 14.782], [5.458, 1.631, 19.079], [9.014, 7.727, 13.305], [2.498, 9.403, 12.599]]}, "structure_after_r2SCAN": {"cell_angstrom": [10.5, 10.5, 29.0], "elements": "O O O O O O O O O Si O O Si Si O Si Si Si O O O O O O O Si O O O O O Si O O O O O O O O O O Si Si Si O Si O O O Si O O O Si Si O O Si Si Si O Si O Si Si O O Si O Si Si O Hf O O O O O O O Hf Hf O O O Hf Hf O Hf O O O Hf Hf O Hf O O O Hf O O O O O O Hf O O O O Hf O O Hf O Hf Hf O O O O Hf O Hf O O O O O Hf O Hf Hf O Hf Hf O Hf O Hf O O O Ge O O O O O Pr Pr O O Ge Ge O O O O O Ge O Ge Ge O", "tags": "10010001001010111010110111011000110111100011001000000010111011111011000022212112122111212112221111111212121121222111112212211211122222122122212211111111111111111111111", "positions_angstrom": [[1.974, 2.38, 10.198], [7.977, 2.748, 6.788], [0.426, 9.484, 7.37], [1.938, 10.303, 10.069], [2.584, 2.646, 5.66], [4.185, 0.449, 6.121], [9.515, 9.741, 5.183], [1.623, 5.483, 9.772], [2.039, 4.202, 7.687], [7.746, 1.691, 7.983], [8.388, 8.726, 11.955], [6.371, 1.012, 7.526], [2.58, 1.17, 9.391], [0.568, 9.525, 5.744], [0.313, 5.766, 11.826], [5.267, 5.002, 9.592], [1.7, 6.248, 11.172], [9.56, 9.828, 8.158], [6.407, 10.402, 10.25], [1.297, 8.131, 5.246], [8.63, 6.047, 10.088], [4.194, 0.895, 9.472], [8.597, 4.931, 5.546], [6.358, 2.231, 20.015], [7.462, 2.224, 9.472], [3.844, 2.752, 14.528], [0.085, 3.268, 6.158], [9.075, 3.824, 11.472], [5.458, 6.178, 10.733], [8.351, 9.051, 7.402], [9.152, 0.88, 7.988], [5.559, 10.349, 6.779], [3.949, 2.482, 12.895], [8.475, 6.115, 12.746], [2.138, 6.81, 7.422], [0.059, 10.232, 12.17], [9.629, 9.472, 9.733], [6.3, 2.131, 11.861], [1.716, 7.809, 10.754], [9.245, 4.48, 8.13], [2.243, 1.184, 7.813], [7.773, 6.522, 7.497], [9.229, 5.391, 11.484], [2.6, 9.136, 10.961], [9.147, 3.828, 6.622], [1.614, 5.299, 5.364], [5.07, 3.195, 11.958], [8.038, 7.598, 5.161], [1.598, 0.23, 5.411], [6.657, 4.666, 8.757], [1.607, 3.85, 6.168], [4.051, 5.562, 8.68], [10.165, 6.702, 6.526], [6.602, 9.758, 5.64], [7.09, 1.306, 10.74], [1.216, 6.734, 6.087], [3.146, 1.425, 15.218], [5.324, 4.606, 12.742], [5.002, 9.984, 9.524], [2.69, 1.112, 6.243], [4.702, 6.002, 12.171], [2.471, 10.103, 17.572], [9.25, 9.855, 11.25], [4.15, 8.977, 10.491], [0.965, 9.376, 13.271], [8.066, 5.465, 8.678], [4.78, 3.663, 10.414], [8.554, 0.832, 11.316], [8.619, 6.443, 6.125], [5.19, 9.317, 8.011], [2.451, 5.576, 8.435], [8.099, 9.102, 5.79], [5.28, 3.882, 21.863], [3.811, 7.382, 23.25], [2.515, 2.135, 23.625], [3.824, 5.581, 19.797], [4.957, 9.132, 23.676], [2.758, 3.928, 14.76], [8.547, 0.174, 17.75], [7.81, 3.883, 21.673], [5.265, 3.11, 15.172], [6.397, 5.632, 22.153], [1.146, 2.135, 22.15], [8.598, 3.295, 17.608], [6.53, 5.61, 20.03], [1.252, 5.702, 19.96], [1.147, 9.134, 22.148], [0.026, 5.82, 17.964], [10.208, 2.132, 23.677], [2.325, 0.435, 19.445], [6.693, 7.124, 18.034], [2.516, 9.137, 23.622], [2.514, 5.638, 23.624], [3.81, 0.382, 23.253], [7.727, 3.873, 19.436], [4.501, 0.011, 19.078], [2.476, 4.005, 19.453], [3.666, 2.418, 18.946], [0.84, 3.89, 18.251], [0.596, 5.304, 16.118], [4.326, 9.367, 17.237], [2.56, 7.384, 21.665], [1.292, 7.358, 17.97], [4.955, 5.631, 23.675], [3.944, 8.932, 15.357], [7.765, 5.635, 23.629], [8.971, 2.116, 19.82], [6.99, 3.37, 16.153], [0.03, 3.884, 21.863], [5.341, 6.568, 16.029], [0.031, 7.384, 21.862], [10.209, 9.134, 23.676], [9.061, 7.383, 23.255], [7.734, 1.566, 15.437], [1.401, 2.222, 20.026], [5.119, 5.831, 18.264], [6.332, 9.443, 16.569], [10.246, 2.24, 18.229], [3.809, 3.881, 23.253], [7.811, 0.384, 21.671], [0.264, 0.341, 18.941], [7.767, 2.135, 23.63], [7.812, 7.382, 21.671], [7.445, 6.971, 16.133], [9.008, 5.477, 19.346], [6.398, 2.134, 22.155], [1.83, 9.106, 20.091], [9.14, 7.215, 17.29], [4.079, 7.739, 18.308], [2.56, 0.384, 21.667], [5.282, 0.384, 21.863], [9.063, 0.382, 23.254], [0.032, 0.384, 21.859], [1.146, 5.635, 22.149], [2.528, 7.286, 19.557], [4.957, 2.132, 23.68], [6.398, 9.133, 22.153], [8.723, -0.032, 19.814], [5.284, 7.382, 21.862], [9.06, 3.883, 23.257], [7.766, 9.136, 23.628], [7.981, 7.361, 19.542], [2.558, 3.884, 21.669], [10.208, 5.634, 23.678], [7.057, 9.198, 20.006], [7.226, 0.414, 16.609], [0.501, 1.404, 16.544], [7.694, 5.132, 15.613], [1.004, 10.038, 14.753], [0.183, 7.974, 13.446], [9.535, 8.66, 19.529], [0.184, 9.286, 17.192], [0.227, 2.325, 11.634], [3.071, 5.883, 11.96], [6.016, 1.551, 17.351], [1.394, 1.291, 15.065], [4.25, 7.314, 14.852], [0.775, 2.144, 13.74], [3.208, 4.987, 17.447], [6.188, 4.134, 17.924], [4.972, 7.178, 13.25], [2.68, 6.605, 14.989], [2.306, 5.156, 15.898], [8.192, 8.178, 14.73], [5.201, 1.61, 18.896], [8.939, 7.693, 13.262], [2.437, 9.39, 12.582]]}, "notes_on_the_results": {"known_limit": "Where our DFT code holds a lanthanide's 4f shell in the core, it uses pslibrary's PAW files with an added f projector. That projector was set by agreement with VASP, so a repeat in VASP isn't wholly independent. "}, "run_times": ["melt and quench of 2 cells with the learned potential PET-MAD, 64 runs (167 atoms): 2,354 to 7,652 s each on 4 vCPUs (AMD EPYC, Intel Xeon).", "r²SCAN relaxation in our DFT code, 128 runs (167 atoms): 115 to 1,089 s each on 16 vCPUs (AMD EPYC, Intel Xeon).", "HSE06 single point in our DFT code, 4 runs (167 atoms): 449 to 905 s each on 16 vCPUs (AMD EPYC, Intel Xeon)."]}